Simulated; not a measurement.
{"formula": "NaAgNpBr6", "space_group": "P-31c", "property": "magnetic ordering temperature, exchange couplings and magnons", "method": {"name": "r²SCAN+U (U = 1 eV on Np) fit to collinear orders' energies, with a classical Monte Carlo", "program": "The DFT code and UppASD 6.0.2", "known_error": "Our tests had too few crystals with such spins to give its error."}, "notes": ["These values belong to the calculated collinear order, which may well not be the real one, and another order would have others.", "The couplings are from the energies of collinear orders, with the relaxed crystal held. 9 runs were made, in cells of up to 36 atoms. The k-meshes have 8 to 32 points.", "The Curie–Weiss temperature is much rougher than an ordering temperature, and can have the wrong sign where couplings compete.", "With the same couplings, quantum spins S would have mean-field and Curie–Weiss temperatures (S + 1)/S times as large as these classical ones.", "With a U the couplings and magnons may still be too strong. Classical spins order too low, which can hide that in the temperature.", "The remaining notes are on the crystal's structure and ground state.", "The ground state's moments on neptunium are the spins alone, without the orbital moments that spin–orbit coupling brings. The real moments on neptunium, and their order, may be quite different, or they may vanish.", "r²SCAN+U can choose the wrong magnetic order, or give one to a crystal that really has none."], "caution": "Some of these results are doubtful; see the notes after them.", "values": {"neel_temperature_K": null}, "structure": {"cell": {"a": 7.162, "c": 12.712}, "sites": [["Na", "2c", "1/3", "2/3", 0.25], ["Ag", "2b", 0, 0, 0], ["Np", "2d", "2/3", "1/3", 0.25], ["Br", "12i", 0.018, 0.347, 0.6242]], "relaxed_in": "r²SCAN+U (U = 1 eV on Np)", "starting_structure": "a calculated one from the Alexandria database"}, "ground_state": {"method": "r²SCAN+U", "program": "dft", "energy_above_hull_meV_per_atom": 2, "magnetic_order": "antiferromagnetic", "kind_of_order_is_decided_in_this_method": false}, "notes_on_the_results": {"notes": ["Because of the f moments of Np, none of the figures below is given as a value.", "They are fitted to E = −Σ J e·e over pairs of unit vectors, so a positive J favours parallel spins. There are 2 couplings, out to 7.6 Å, which take in those of longer bonds. The fit misses the energies by 0.01 meV per spin, where those energies span 0.34 meV per spin. The spins are Np 3.0 μB, by the orders' net moments. Spin–orbit coupling is left out, and the functional describes the f moments of Np badly, so what follows may be far from the truth. One of the orders lies 0.06 meV per spin below the calculated order.", "The chief couplings in meV, each with the first atom's number of such neighbours and how their spins lie: Np–Np −0.04 (6 at 7.16 Å, parallel), −0.05 (6 at 7.58 Å, opposed).", "All of one atom's couplings add up to: Np +0.03 meV. In such a sum each counts as positive where it favours this order. In the model, parallel spins lie 0.27 meV per spin above this order, with the structure held.", "Cooled in UppASD, the model ends in a spiral or canted state, 0.07 meV per spin below this order. That gain is 82.5% of the cooled state's energy. In that state the Np–Np pairs at 7.16 Å that are parallel in this order have a mean cosine of −0.29, and the Np–Np pairs at 7.58 Å that are opposed in this order have a mean cosine of −0.37.", "In a classical Monte Carlo (UppASD) the cooled state orders at 0.21 K, against 0.66 K in mean field. That state isn't the collinear order that was calculated. Many other orders have almost the same energy, and the order in which the simulated sample began may only be frozen in, so the Monte Carlo's figure is an upper bound. The Curie–Weiss temperature is −2.0 K for these classical spins.", "The remaining notes are on the crystal's structure and ground state.", "The magnetic order is undecided, since the lowest states are too close to rank with confidence. The spins lie 7.2 Å or more apart and hardly couple, so they would be paramagnetic at all but the lowest temperatures.", "The gap depends on the order: in r²SCAN+U and on the same k-points, another state, with a net moment of 3.0 μB per formula unit, has a gap that is 0.09 eV narrower."]}, "run_times": {"this_property": ["r²SCAN+U single point, 2 runs (18 atoms, 32 k-points, spin-polarised): 83 s to 1.7 min each on 4 vCPUs (Intel Xeon).", "r²SCAN+U single point, 7 runs (36 atoms, spin-polarised): from 28 s (8 k-points) to 71 s (12 k-points) on 16 vCPUs, summing to 5.8 min.", "UppASD, classical Heisenberg Monte Carlo temperature scan with the model's ground state (2 spins and 12 couplings per cell, supercells of some thousands of spins): 22 s on 16 vCPUs (Intel Xeon).", "Together these used 1.9 vCPU-hours."]}}